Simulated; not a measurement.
{"formula": "Sr2Ag2NiO2Se2", "space_group": "I4/mmm", "property": "relaxed structure and formation energy", "method": {"name": "r²SCAN", "program": "dft", "known_error": "On compounds other than oxides and halides in our tests, it missed measured formation enthalpies by 0.06 eV per atom and volumes by 1.6% on average. Its competing phases and elements may have used any of our builds. Put on one zero, their energies agreed within 0.13 meV per atom in nine of ten, but about one magnetic run in fifty ended in another state."}, "notes": ["A learned potential took the relaxation's first steps, and DFT finished it. No distortion of lower symmetry was looked for, except any that an order of spins or orbitals brings, so the crystal may be unstable against one.", "The hull is built from a list of measured and predicted phases of these elements, in the same method. Most of those were relaxed by a learned potential and then loosely by DFT, which in a few left the potential's cell as it was.", "In our tests the cohesive energies of 22 transition metals missed by 0.4 eV per atom on average, and a compound carries its elements' errors in proportion.", "Our list of phases has no other structure of this formula, so none was compared.", "Its gap is called direct or indirect in the zone of the magnetic cell, which is twice as large as the crystal's primitive cell and folds its bands.", "r²SCAN can choose the wrong magnetic order, or give one to a crystal that really has none."], "caution": "Some of these results are doubtful; see the notes after them.", "structure": {"cell": {"a": 4.102, "c": 19.357}, "sites": [["Ag", "4d", 0, 0.5, 0.25], ["Sr", "4e", 0, 0, 0.4187], ["Ni", "2a", 0, 0, 0], ["O", "4c", 0, 0.5, 0], ["Se", "4e", 0, 0, 0.1537]], "relaxed_in": "r²SCAN", "before_relaxation": {"source": "a calculated one from the Open Quantum Materials Database", "space_group": "I4/mmm", "cell": {"a": 4.061, "c": 19.947}, "sites": [["Ag", "4d", 0, 0.5, 0.25], ["Sr", "4e", 0, 0, 0.4163], ["Ni", "2a", 0, 0, 0], ["O", "4c", 0, 0.5, 0], ["Se", "4e", 0, 0, 0.1552]]}}, "values": {"formation_energy_eV_per_atom": -1.498, "energy_above_hull_meV_per_atom": 22, "cohesive_energy_eV_per_atom": 4.24, "band_gap_eV": 0.66, "gap_is_direct": false, "least_direct_gap_eV": 0.86, "density_g_per_cm3": 6.52, "volume_Å3_per_atom": 18.1, "magnetic_order": "antiferromagnetic", "kind_of_order_is_decided_in_this_method": true, "net_moment_μB_per_formula_unit": 0.0, "dimensions_of_bonding": 3, "is_polar": false, "nearest_neighbours_Å": {"Ni–O": 2.05, "Sr–O": 2.58, "Ag–Se": 2.77}, "neighbours": {"Ag": "4 Se at 2.77 Å and 4 Ag at 2.90 Å [AgSe₄ tetrahedron, angles 95 to 117°]", "Sr": "4 O at 2.58 Å, 1 Sr at 3.15 Å and 4 Se at 3.22 Å", "Ni": "4 O at 2.05 Å and 2 Se at 2.97 Å [NiO₄Se₂ octahedron]", "O": "2 Ni at 2.05 Å (180° apart) and 4 Sr at 2.58 Å", "Se": "4 Ag at 2.77 Å, 1 Ni at 2.97 Å and 4 Sr at 3.22 Å"}, "shortest_distances_of_other_pairs_Å": {"Sr–Ni": 3.3, "Ag–Sr": 3.86}, "lowest_mixture_of_other_formulas": [{"formula": "SrSe", "space_group": "Fm-3m", "share_of_atoms": 0.37, "formation_energy_eV_per_atom": -2.376, "structure_is_from": "the Materials Project"}, {"formula": "NiO", "space_group": "Fm-3m", "share_of_atoms": 0.222, "formation_energy_eV_per_atom": -1.167, "structure_is_from": "the Materials Project"}, {"formula": "Ag", "share_of_atoms": 0.222}, {"formula": "SrSeO3", "space_group": "P2_1/m", "share_of_atoms": 0.185, "formation_energy_eV_per_atom": -2.052, "structure_is_from": "the Materials Project"}], "energy_above_that_mixture_meV_per_atom": 22}, "notes_on_the_results": {"notes": ["Through its 4 Se, Ag shares edges with 4 Ag and 4 Sr, and corners with 4 Ag (Ag–Se–Ag 95°), 8 Sr and 4 Ni. Through its 4 O and 4 Se, Sr shares faces with 5 Sr and 4 Ni, edges with 4 Ag, and corners with 8 Ag and 8 Sr. Through its 4 O and 2 Se, Ni shares faces with 8 Sr, and corners with 8 Ag and 4 Ni (Ni–O–Ni 180°).", "The formation energy is relative to fcc Ag, fcc Sr (ferromagnetic in r²SCAN, unlike the real metal; the moments lower that metal by about 8 meV per Sr atom), ferromagnetic fcc Ni, O₂ molecules and trigonal Se.", "Without a U, the gap in r²SCAN of a compound with moments on an open d shell can be several times too narrow."]}, "run_times": {"relaxation_and_ground_state": ["r²SCAN single point, 5 runs (9 atoms): from 7 s (256 k-points, light settings) to 18 s (576 k-points, spin-polarised) on 4 vCPUs (AMD EPYC), summing to 55 s.", "r²SCAN single point, 4 runs (18 atoms, spin-polarised): from 12 s (128 k-points, light settings) to 26 s (128 k-points) on 16 vCPUs (AMD EPYC), summing to 74 s.", "r²SCAN relaxation, 2 runs (spin-polarised): 9 s (9 atoms, 243 k-points, 6 steps) and 18 s (18 atoms, 75 k-points, 5 steps) on 16 vCPUs (AMD EPYC).", "r²SCAN single point with band energies, 3 runs (18 atoms, 128 k-points, spin-polarised): from 24 s (bands at 21 k-points) to 35 s (bands at 83 k-points) on 16 vCPUs (AMD EPYC), summing to 83 s.", "Together these used 53 vCPU-minutes."]}}